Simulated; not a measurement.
{"formula": "KFeH4P4O14", "space_group": "P-1", "property": "electric field gradients and quadrupole couplings", "method": {"name": "r²SCAN+U+rVV10 (U = 2.5 eV on Fe)", "program": "dft", "known_error": "In our tests on 74 crystals, none a known magnet or with a U, 83 quadrupole couplings lay typically 10% from the measured ones, but small ones can be far off, and in four salts with nearly degenerate d orbitals Fe's Mössbauer splittings were mostly 1.6 to 3 times too large."}, "notes": ["The gradients are for atoms at rest. Vzz is the tensor's principal value of largest size. A coupling is the size of eQVzz/h, for the isotope's tabulated quadrupole moment Q (Stone, IAEA, INDC(NDS)-0833, 2021). A site's number counts its element's sites in the structure's order.", "The gradients are those of the magnetic state, whose order, uneven filling of the orbitals or slight distortion can give a site a gradient or an asymmetry that the structure's symmetry forbids. Where it makes a site's atoms differ, the largest is given. An NQR line leaves out the hyperfine field of that order, which would split it.", "Our tests had no ²H. Where water or a CH₃, NH₃ or NH₄ group turns, a measured coupling is an average, and can be far smaller.", "The remaining notes are on the crystal's structure and ground state.", "In our tests on oxides, the gap in r²SCAN with a U missed measured ones by 0.5 eV on average, and was about as often too wide as too narrow.", "r²SCAN+U+rVV10 can choose the wrong magnetic order, or give one to a crystal that really has none."], "caution": "Some of these results are doubtful; see the notes after them.", "structure": {"cell": {"a": 4.953, "b": 7.377, "c": 7.704, "alpha": 82.73, "beta": 83.56, "gamma": 75.21}, "sites": [["K", "1a", 0, 0, 0], ["Fe", "1c", 0, 0.5, 0], ["H", "2i", 0.115, 0.7897, 0.4205], ["H", "2i", 0.3096, -0.0082, 0.6147], ["P", "2i", 0.3192, 0.2332, 0.32], ["P", "2i", 0.4184, 0.611, 0.2371], ["O", "2i", 0.1762, 0.2657, 0.1518], ["O", "2i", 0.1711, 0.1566, 0.482], ["O", "2i", 0.2596, 0.6361, 0.0751], ["O", "2i", 0.2716, 0.4096, 0.7992], ["O", "2i", 0.3016, 0.7797, 0.3474], ["O", "2i", 0.3578, 0.433, 0.3613], ["O", "2i", 0.3799, 0.8939, 0.7147]], "relaxed_in": "r²SCAN+U+rVV10 (U = 2.5 eV on Fe)", "starting_structure": "a calculated one from the Open Quantum Materials Database"}, "values": {"sites": {"K": {"Vzz_1e21_V_per_m2": -3.45, "asymmetry": 0.12, "Vzz_axis": "at 32° to its shortest bond (to O)", "isotope": "39K", "quadrupole_coupling_size_MHz": 5.04, "highest_NQR_line_MHz": 2.52}, "Fe": {"Vzz_1e21_V_per_m2": 1.94, "asymmetry": 0.55}, "H1": {"Vzz_1e21_V_per_m2": 2.26, "asymmetry": 0.08, "isotope": "2H", "quadrupole_coupling_size_MHz": 0.156, "highest_NQR_line_MHz": 0.12}, "H2": {"Vzz_1e21_V_per_m2": 2.38, "asymmetry": 0.18, "isotope": "2H", "quadrupole_coupling_size_MHz": 0.165, "highest_NQR_line_MHz": 0.131}, "P1": {"Vzz_1e21_V_per_m2": 5.16, "asymmetry": 0.86}, "P2": {"Vzz_1e21_V_per_m2": 4.96, "asymmetry": 0.6}, "O1": {"Vzz_1e21_V_per_m2": 9.28, "asymmetry": 0.34, "isotope": "17O", "quadrupole_coupling_size_MHz": 5.74, "highest_NQR_line_MHz": 1.69}, "O2": {"Vzz_1e21_V_per_m2": 9.03, "asymmetry": 0.42, "isotope": "17O", "quadrupole_coupling_size_MHz": 5.59, "highest_NQR_line_MHz": 1.62}, "O3": {"Vzz_1e21_V_per_m2": 9.23, "asymmetry": 0.36, "isotope": "17O", "quadrupole_coupling_size_MHz": 5.71, "highest_NQR_line_MHz": 1.67}, "O4": {"Vzz_1e21_V_per_m2": 9.18, "asymmetry": 0.14, "isotope": "17O", "quadrupole_coupling_size_MHz": 5.68, "highest_NQR_line_MHz": 1.7}, "O5": {"Vzz_1e21_V_per_m2": 11.6, "asymmetry": 0.65, "isotope": "17O", "quadrupole_coupling_size_MHz": 7.19, "highest_NQR_line_MHz": 2.02}, "O6": {"Vzz_1e21_V_per_m2": 13.3, "asymmetry": 0.41, "isotope": "17O", "quadrupole_coupling_size_MHz": 8.24, "highest_NQR_line_MHz": 2.4}, "O7": {"Vzz_1e21_V_per_m2": 11.8, "asymmetry": 0.74, "isotope": "17O", "quadrupole_coupling_size_MHz": 7.29, "highest_NQR_line_MHz": 2.01}}}, "ground_state": {"method": "r²SCAN+U+rVV10", "program": "dft", "energy_above_hull_meV_per_atom": 0, "magnetic_order": "antiferromagnetic"}, "notes_on_the_results": {"notes": ["Where the asymmetry is near 1, Vzz's sign and axis say little."]}, "run_times": {"this_property": ["r²SCAN+U+rVV10 single point with electric field gradients (48 atoms, 90 k-points, spin-polarised): 95 s on 16 vCPUs (AMD EPYC)."]}}